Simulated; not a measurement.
{"property": "capture of carriers at a defect's level", "host": "α-Al₂O₃", "formula": "Al2O3", "space_group": "R-3c", "defect": "an interstitial Au", "symbol": "Au_i", "level": "(+2/+1)", "method": "Every value is calculated by DFT, and not measured, in our plane-wave PAW DFT code. Each is under its method's name: the screened hybrid HSE06; DD-r²SCAN, which is r²SCAN with a share of 1/ε∞ = 0.322 of unscreened exact exchange; the middle-range hybrid HISS; or plain r²SCAN, whose gap is too narrow. The cell has 190 sites, on r²SCAN's lattice, with one mean-value k-point and smooth cutoffs centred on 510 eV (HSE06 and HISS) and 540 eV (DD-r²SCAN and r²SCAN). Each charge's start came from a search of many sites, shapes and spins in r²SCAN and HSE06. HSE06 relaxed those starts. To find two states that a downhill path joins, one charge's structure is then given the other charge and relaxed. Each method relaxed both states at those spins, and followed each along the line through the minima, with closed shells kept unpolarised. Lower electronic states were searched for at both minima's structures, and not at the other points. The points take a looser SCF tolerance than the default, which moved a test's energy by under 0.2 meV. Where the carrier leaves its orbital on the defect, the difference of the two curves is extended as a straight line. Levels have Kumagai and Oba's correction (Phys. Rev. B 89, 195205), and count from that method's own band edges. The ions beyond the cell are added, as a second vibration that a point charge displaces, to the relaxation energies, Huang–Rhys factors, light, barriers and cross-sections. Cross-sections follow Alkauskas, Yan and Van de Walle (Phys. Rev. B 90, 075202), on each method's anharmonic curves. All take HSE06's electron–phonon coupling with the bands within 26 meV of the edge, uncorrected for the cell's charge, and a point charge's Sommerfeld factor at HSE06's harmonic mean mass. That analysis is by our own code. There is no spin–orbit coupling, dispersion term, vibrational entropy or narrowing of the gap by vibrations.", "lab_check": {"result": "This kind missed most of the marks that were set before it was compared with measurements. Only its levels passed. The figures are HSE06's, mostly for Si, Ge and GaN, and no gate oxide or silicon nitride was checked.", "levels": "Passed in HSE06 and DD-r²SCAN, and missed in the other two. 55 of 57 were found, and missed by 0.13 eV on average (10% of the gap), and by up to 0.67. DD-r²SCAN's missed by 0.13, HISS's by 0.18 and r²SCAN's by 0.28. Differences within a host missed by 0.14 eV, which is 90% of their mean size, though those over 0.2 eV had the right sign in 93% of pairs. The only three in oxides (Ga₂O₃ and ZnO) were all about 0.4 eV too shallow (34 to 71% of their depth). HSE06's gaps of GaN and AlN are 8% too narrow, and the other hybrids' 5 to 16% too wide. Oxides' gaps may be further off.", "relaxation_energies": "Missed. 20 were too large by 0.17 eV on average (53% of the measured mean), as an offset and not a factor, and the other hybrids' were larger still. In GaN about 0.07 eV of that comes from how the measured ones are defined. Changes within a host were good to 28%, and those over 0.1 eV had the right sign in 96% of pairs. Ten phonon energies were 37% too low, largely as they leave out the ions beyond the cell.", "light": "Missed. All 16 energies were too low, by 0.45 eV on average (17%; DD-r²SCAN's missed by 12% and HISS's by 11%) and by up to 1.3 in ZnO, though changes over 0.2 eV within a host all had the right sign. Ten widths in GaN were within 11% on average, but their order was unreliable.", "cross_sections": "Missed badly. 30 of 44 got a value. The 16 that release under three times their relaxation energy were off by a median factor of 10, and by up to 10⁵. The other 14 were off by a median factor of about 6,000, and by up to 10¹⁰ or more, nearly all too low, as were all 7 at attractive centres.", "barriers": "Missed. The cross-sections' own had a value for only 11, which missed by 0.02 eV on average, or as much as their size. Of the 16 classical barriers on the curves, 8 were under 0.1 eV, and the rest were 0.12 to 2.3 eV. So a high barrier or a small cross-section here doesn't show that the real capture is slow."}, "known_error": "A random sample, of 69 levels of 25 defects, was repeated in HSE06 in a cell about twice as large, at one k-point. In gaps over 2 eV the levels moved by 0.3% of the gap on average, the relaxation energies by 1.5% of their mean and the barriers by 5% of theirs. In narrower gaps those were 1.3%, 7% and 27%, the last mostly in a few cases. Cross-sections typically moved under twofold, but at worst by over 10⁵ (in Ge). By the later, fuller set of those repeats, about one in nine distances between the minima, and one in seven Huang–Rhys factors, moved by 10% or more. Searching 26 crossings in all coordinates changed their barriers by about 20% of their mean, and lowered 5 by over 0.1 eV. In a small cell, VASP's HSE06 repeated 172 sums of the two relaxation energies to 0.3% of their mean in the wider gaps, and to 0.5% in the narrower. In one more it ended in another electronic state, and was 55% higher. A barrier that rests on an extended curve is rough. Searching 47 defects again, with three times the random moves, found a state that was over 0.1 eV lower at 5 of their 154 stable charges (3%), all in oxides.", "definitions": "Q is the mass-weighted distance along the straight line from the higher charge's minimum (x = 0) to the lower's (x = 1). A charge's relaxation energy is its energy at the other's structure above its own minimum. Its phonon energy is from the cell's curvature along Q about that minimum, and its Huang–Rhys factor counts the phonons in its relaxation. A barrier on the curves is the least classical energy at which the two states meet, with the carrier at its band's edge. Tunnelling or a crossing off the line can make a real activation energy far lower, and a repulsive centre's field adds to it. Marcus's is (released − λ)²/4λ, for the mean relaxation energy λ, where the two are within twofold. A capture is inverted if it releases more than the final charge's relaxation energy. Light's energies are vertical ones, between the level and that band's edge. They're given where they lie in the gap and both charges keep the carrier on the defect, and don't show that it glows. A width is at half height, for a Gaussian. It takes one vibration along the line for all those in the cell, and so is narrower than they would give wherever soft and stiff ones both take part. A cross-section is for direct capture by many phonons alone, into one final structure, and is the coefficient over √(3kT/m), with the density-of-states mass. It leaves out capture through excited or hydrogen-like states, other vibrations, Auger capture and light, so a real one can be far larger. The carrier is taken to be in its band, though many oxides trap holes by themselves. A host's atom between the sites, with an empty site beside it, has sometimes just swung aside by about 1 Å, with its bonds whole. A small v is a vacancy.", "notes_with_values_in_HSE06_unless_they_name_another_method": ["Some of these results are doubtful; see the notes after them."], "band_gap_eV": {"HSE06": 8.11, "DD-r²SCAN": 10.15, "HISS": 9.45, "r²SCAN": 7.15}, "level_above_valence_band_eV": {"HSE06": 2.88, "DD-r²SCAN": 3.9, "HISS": 3.53, "r²SCAN": 2.2}, "distance_between_the_minima_u½Å": {"HSE06": 6.1, "DD-r²SCAN": 5.97, "HISS": 6.02, "r²SCAN": 5.76}, "longest_move_of_an_atom_Å": {"HSE06": 0.41, "DD-r²SCAN": 0.4, "HISS": 0.41, "r²SCAN": 0.39}, "part_of_each_relaxation_energy_from_ions_beyond_the_cell_eV": 0.39, "states": [{"charge": 2, "net_spin_μB": 1, "structure_in_HSE06": "One Al lies between the sites, with 6 O at 1.84 to 1.90 Å and 2 Al at 2.31 to 2.33 Å. One Au lies on a 6-fold site of Al, with 6 O at 2.03 to 2.49 Å. Those two atoms are 2.89 Å apart.", "relaxation_energy_eV": {"HSE06": 1.34, "DD-r²SCAN": 1.42, "HISS": 1.43, "r²SCAN": 1.22}, "phonon_energy_meV": {"HSE06": 17, "DD-r²SCAN": 18, "HISS": 18, "r²SCAN": 17}, "Huang_Rhys_factor": {"HSE06": 59.0, "DD-r²SCAN": 61.0, "HISS": 61.0, "r²SCAN": 54.0}}, {"charge": 1, "net_spin_μB": 0, "structure_in_HSE06": "One Al lies between the sites, with 6 O at 1.80 to 1.93 Å and 2 Al at 2.31 to 2.32 Å. One Au lies 0.71 Å from a 6-fold site of Al, with 4 O at 2.03 to 2.61 Å. Those two atoms are 3.00 Å apart.", "relaxation_energy_eV": {"HSE06": 1.67, "DD-r²SCAN": 1.77, "HISS": 1.79, "r²SCAN": 1.56}, "phonon_energy_meV": {"HSE06": 17, "DD-r²SCAN": 18, "HISS": 18, "r²SCAN": 17}, "Huang_Rhys_factor": {"HSE06": 79.0, "DD-r²SCAN": 80.0, "HISS": 82.0, "r²SCAN": 71.0}}], "electron_capture": {"reaction": "Au_i(+2) + e⁻ → Au_i(+1)", "centre": "attractive", "energy_released_eV": {"HSE06": 5.24, "DD-r²SCAN": 6.25, "HISS": 5.92, "r²SCAN": 4.95}, "barrier_on_the_curves_eV": {"HSE06": "over 2.5", "DD-r²SCAN": "over 2.5", "HISS": "over 2.5"}, "Marcus's_barrier_eV": {"HSE06": 2.3, "DD-r²SCAN": "over 2.5", "HISS": "over 2.5", "r²SCAN": 2.27}, "emitted_light_eV": {"HSE06": 3.56, "DD-r²SCAN": 4.48, "HISS": 4.12, "r²SCAN": 3.39}, "its_width_at_0_K_eV": {"HSE06": 0.6, "DD-r²SCAN": 0.62, "HISS": 0.62, "r²SCAN": 0.59}, "absorbed_light_that_frees_the_carrier_eV": {"HSE06": 6.58, "DD-r²SCAN": 7.67, "HISS": 7.35, "r²SCAN": 6.17}, "doubts_on_the_cross_section": "In HSE06 the capture releases over three times its relaxation energy, where one vibration gives far too little, and other routes usually take over. An attractive centre often captures much faster through its hydrogen-like states.", "direct_multiphonon_cross_section_at_300_K_cm²": {"HSE06": "under 1e-24", "DD-r²SCAN": "under 1e-24", "HISS": "under 1e-24", "r²SCAN": "under 1e-24"}, "in_HSE06": {"coupling_eV_per_u½Å": 0.017, "coupling_taken_at": "Au_i(+1)", "Sommerfeld_factor_at_300_K": 20.0}}, "hole_capture": {"reaction": "Au_i(+1) + h⁺ → Au_i(+2)", "centre": "repulsive", "energy_released_eV": {"HSE06": 2.88, "DD-r²SCAN": 3.9, "HISS": 3.53, "r²SCAN": 2.2}, "barrier_rests_on_an_extended_curve_in": "HSE06, DD-r²SCAN and HISS", "Marcus's_barrier_eV": {"HSE06": 0.31, "DD-r²SCAN": 0.83, "HISS": 0.57, "r²SCAN": 0.12}, "emitted_light_eV": {"HSE06": 1.53, "DD-r²SCAN": 2.48, "HISS": 2.1, "r²SCAN": 0.98}, "its_width_at_0_K_eV": {"HSE06": 0.54, "DD-r²SCAN": 0.55, "HISS": 0.55, "r²SCAN": 0.53}, "absorbed_light_that_frees_the_carrier_eV": {"HSE06": 4.55, "DD-r²SCAN": 5.67, "HISS": 5.32, "r²SCAN": 3.76}, "direct_multiphonon_cross_section_at_300_K_cm²": {"HSE06": 1.4e-23, "DD-r²SCAN": "under 1e-24", "HISS": "under 1e-24", "r²SCAN": 6e-21}, "in_HSE06": {"coupling_eV_per_u½Å": 0.0035, "coupling_taken_at": "Au_i(+2)", "Sommerfeld_factor_at_300_K": 0.0013, "coefficient_at_300_K_cm³_per_s": 1.1e-16, "cross_section_cm²": {"150 K": "under 1e-24", "450 K": 1.2e-22}, "its_activation_energy_near_300_K_eV": 0.13}}, "agreement_between_methods": {"the_level_lies": {"in the gap's lower half": "HSE06, DD-r²SCAN, HISS and r²SCAN"}, "the_lower_barrier_on_the_curves_is": {"the hole's": "HSE06, DD-r²SCAN, HISS and r²SCAN"}, "the_electron's_capture_is": {"inverted": "HSE06, DD-r²SCAN, HISS and r²SCAN"}, "the_hole's_capture_is": {"inverted": "HSE06, DD-r²SCAN, HISS and r²SCAN"}, "range_of_λ_among_the_hybrids_as_percent_of_its_mean": 7}, "atoms_in_HSE06": {"orbital_that_takes_the_carrier": "By Löwdin's projections at x = 0.5 and one k-point, which can make like atoms differ, it has 56% on Au1 (mostly d), 14% on O7 (mostly p), 10% on O1 (mostly p) and 8% on O9 (mostly p), and 0% on the half of the atoms that is furthest from the defect.", "bonds_and_near_distances_that_change_most_Å_from_+2_to_+1": ["O10–Au1 2.302 → 2.689", "O9–Au1 2.231 → 2.607", "O3–Au1 2.487 → 2.751", "Al4–O11 2.009 → 2.125", "Al5–O1 2.141 → 2.057", "O9–Al6 1.932 → 1.849"], "columns": "atom | place at x = 0, in Å from the defect's middle | move to x = 1, in Å | moments at x = 0 and 1, in μB | Bader charges likewise", "nearest_atoms": ["Au1 | 0.01 1.42 0.27 | 0.00 0.03 0.41 | 0.56 0.00 | 0.93 0.47", "Al1 | -0.01 -1.42 -0.27 | -0.01 0.02 -0.01 | 0.00 0.00 | 2.57 2.57", "O1 | -0.92 -0.34 0.91 | -0.09 -0.09 -0.04 | 0.09 0.00 | -1.59 -1.66", "O2 | 1.50 -1.39 0.80 | -0.01 0.00 -0.01 | 0.00 0.00 | -1.74 -1.74", "O3 | 0.78 -0.21 -1.44 | -0.04 0.04 0.02 | -0.01 0.00 | -1.70 -1.72", "O4 | -1.54 -1.48 -1.31 | -0.01 -0.01 -0.03 | 0.00 0.00 | -1.74 -1.74", "O5 | 0.79 -2.75 -1.31 | 0.00 0.01 -0.02 | 0.00 0.00 | -1.74 -1.74", "O6 | -0.72 -2.82 0.80 | 0.00 -0.03 -0.03 | 0.00 0.00 | -1.74 -1.74", "O7 | 1.91 1.15 0.91 | 0.12 -0.01 -0.05 | 0.12 0.00 | -1.51 -1.59", "O8 | -0.93 3.19 0.88 | -0.04 0.03 -0.05 | 0.00 0.00 | -1.60 -1.58", "O9 | 0.73 2.68 -1.43 | 0.02 0.00 -0.07 | 0.11 0.00 | -1.57 -1.69", "Al2 | 0.01 -1.43 -2.58 | 0.00 0.02 -0.01 | 0.00 0.00 | 2.58 2.57", "Al3 | 0.00 -1.46 2.07 | -0.02 0.00 -0.03 | 0.00 0.00 | 2.58 2.58", "Al4 | -0.03 4.13 -0.49 | 0.02 -0.09 -0.06 | 0.00 0.00 | 2.59 2.59", "Al5 | -2.47 0.01 -0.52 | 0.05 0.04 -0.02 | 0.00 0.00 | 2.59 2.59", "Al6 | -0.03 1.37 -2.62 | 0.00 0.01 0.07 | 0.00 0.00 | 2.59 2.59", "O11 | -0.72 5.48 0.81 | 0.00 0.01 0.00 | 0.00 0.00 | -1.71 -1.71"]}, "curves_in_HSE06": {"columns": "x | Q in u½Å | the cell's energy in eV above its own minimum, of Au_i(+2) | of Au_i(+1). Brackets mark a point that the curve leaves out, as one charge's electrons are changing their state there or before it, and a dash one that wasn't obtained.", "points": ["-1.13 | -6.92 | 2.631 | 6.528", "-0.88 | -5.36 | 1.434 | 4.885", "-0.62 | -3.76 | 0.638 | 3.510", "-0.35 | -2.15 | 0.187 | 2.393", "0.00 | 0.00 | 0.000 | 1.280", "0.25 | 1.53 | 0.074 | 0.716", "0.50 | 3.05 | 0.271 | 0.319", "0.75 | 4.58 | 0.567 | 0.080", "1.00 | 6.10 | 0.950 | 0.000", "1.33 | 8.13 | 1.587 | 0.143", "1.68 | 10.24 | (2.418) | 0.603", "2.03 | 12.39 | – | 1.403", "2.40 | 14.64 | – | 2.611"]}, "host_crystal": {"primitive_cell_Å": ["-4.7596 0.0000 0.0000", "2.3798 -4.1219 0.0000", "-2.3798 1.3740 4.3321"], "supercell_matrix": [[-2, -3, -1], [0, 2, -1], [3, 0, -1]], "nearest_image_Å": 12.7, "means_over_directions_in_r²SCAN": {"optical_permittivity": 3.1, "static_permittivity": 10.1, "mean_longitudinal_optical_phonon_meV": 108}, "masses_of_one_band_and_valley_in_HSE06": {"electron": {"density_of_states": 0.38, "harmonic_mean": 0.38}, "hole": {"density_of_states": 2.1, "harmonic_mean": 0.9}}}, "notes_on_the_results": {"notes_with_values_in_HSE06_unless_they_name_another_method": ["The search for starts, in HSE06 or r²SCAN, met a state well under its own lowest Au_i(+2), at this charge or another, in which the host had rearranged further or another defect had formed. That state wasn't taken as a start.", "In Au_i(+2) an atom has taken another's site.", "When the search's Au_i(+2), which is 0.54 eV above the lowest, was given an electron, it relaxed to a state 0.62 eV above the lowest Au_i(+1)."]}, "run_times": ["HSE06 relaxation and search for lower electronic states in our DFT code, 4 runs (191 atoms): 19 to 30 s each on one H100.", "HSE06 in our DFT code: both charges' relaxations, the points of both curves, and the searches for lower electronic states (191 atoms): 148 s on one H100.", "HSE06 relaxation of the perfect supercell, and band edges in the primitive cell, in our DFT code (190 atoms): 22 s on one H200.", "HSE06 electron–phonon couplings with the band edges in our DFT code (191 atoms): 114 s on one H100.", "DD-r²SCAN in our DFT code: both charges' relaxations, the points of both curves, and the searches for lower electronic states (191 atoms): 205 s on one H100.", "DD-r²SCAN relaxation of the perfect supercell, and band edges in the primitive cell, in our DFT code (190 atoms): 14 s on one H200.", "HISS in our DFT code: both charges' relaxations, the points of both curves, and the searches for lower electronic states (191 atoms): 234 s on one H100.", "HISS relaxation of the perfect supercell, and band edges in the primitive cell, in our DFT code (190 atoms): 28 s on one H200.", "r²SCAN in our DFT code: both charges' relaxations, the points of both curves, and the searches for lower electronic states (191 atoms): 728 s on 32 vCPUs (AMD EPYC 9755).", "r²SCAN relaxation of the perfect supercell, and band edges in the primitive cell, in our DFT code (190 atoms): 12 s on 32 vCPUs (AMD EPYC)."]}